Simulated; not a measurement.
{"material": "amorphous Al₀.₆Zr₀.₄O₁.₇ on 4H-SiC", "family": "amorphous insulators on GaN and silicon carbide", "design": {"channel": "4H-SiC", "host": "Al", "guest": "Zr", "share": 0.4, "nitrogen": 0}, "what": "one cell of amorphous Al₀.₆Zr₀.₄O₁.₇", "formula": "Al24Zr16O68", "method": "Quenched from the melt with the learned potential PET-MAD, which also gave the vibrations, and relaxed with its cell in r²SCAN (our DFT code). The gap with vibrations is from one snapshot, so its difference from the gap at rest is noisy. A gap is at Γ. It passes over one filled level for every 20 anions, and up to as many empty ones that are spread over fewer than ten atoms. The optical permittivity is from r²SCAN in VASP.", "check_against_measurements": {"summary": "Barriers for holes were compared with 18 photoemission values from three groups, mostly of simple oxides on GaN. A change of insulator within one group's values was 0.63 eV off, against 1.03 eV for predicting no change, but among the metal oxides alone it was hardly better than predicting no change. Barriers for electrons failed the same check (1.6 eV off, no better than no change), and oxynitrides, the interface's own dipole and the other properties are unchecked.", "properties": {"barrier for holes": {"bar": "missed, with an error in a change of 0.63 eV, where 0.5 was allowed and predicting no change gives 1.03", "least_change_taken_as_resolved": "0.65 eV"}}, "failed": {"barrier for electrons": "an error in a change of 1.63 eV, against a bar of 0.50 and 1.60 for predicting no change"}}, "known_limit": "Against 12 measured cases on GaN and SiC, ten of this method's conduction edges were within about 0.8 eV, as often high as low. MgO's was about 3 eV too low, and that of an oxide of Al and Ti 1.5 eV too high. So a change in the barrier for electrons between insulators was no better than predicting none.", "caveats": ["By our own rule, a cell is partly crystallised if its cations' strongest Bragg peak is over half a perfect crystal's. Glassy ones have 0.15 to 0.4 of it, and some lie between.", "The hybrid's gaps of these glasses can miss those of real films by about 2 eV either way. Silica's is 9.9 eV against a measured 8.9 (Afanas'ev and Stesmans, 2000), and MgO's barriers on GaN are 2.3 eV for holes and 0.1 for electrons, against a measured 1.2 and 2.8 (Supardan and colleagues, 2019)."], "quench_ps": 14.4, "partly_crystallised": false, "density_g_cm3": 4.136, "optical_permittivity_zz": 3.625, "gap_ev": {"r2scan": 4.171, "hse06": 5.303, "dielectric_dependent_pbe0": 6.333, "dielectric_dependent_pbe0_with_vibrations": 6.315}, "cations": {"Al": {"anions_around": 4.625, "median_bond_angstrom": 1.819}, "Zr": {"anions_around": 6.5, "median_bond_angstrom": 2.12}}, "largest_force_left_ev_angstrom": 0.033, "structure_from_learned_potential": {"lattice_angstrom": [[10.885, 0.0, 0.0], [0.0, 10.885, 0.0], [0.0, 0.0, 10.885]], "sites_fractional": [["Al", 0.0654, 0.9422, 0.1201], ["O", 0.7811, 0.8326, 0.4571], ["O", 0.2569, 0.261, 0.2695], ["Al", 0.2787, 0.0156, 0.6603], ["Zr", 0.857, 0.1004, 0.1154], ["O", 0.4137, 0.884, 0.1452], ["O", 0.3382, 0.1441, 0.5867], ["Zr", 0.2922, 0.5664, 0.4473], ["O", 0.3097, 0.4361, 0.5781], ["O", 0.8805, 0.4085, 0.9152], ["O", 0.0454, 0.7467, 0.4112], ["O", 0.9155, 0.0815, 0.5942], ["O", 0.8082, 0.2869, 0.1422], ["O", 0.3378, 0.7292, 0.9354], ["Zr", 0.3127, 0.7267, 0.7408], ["Al", 0.3049, 0.1773, 0.4172], ["Zr", 0.8103, 0.4024, 0.3158], ["O", 0.1591, 0.9524, 0.5645], ["Al", 0.1452, 0.1982, 0.9966], ["Al", 0.7971, 0.1953, 0.5907], ["O", 0.9233, 0.4872, 0.1575], ["Al", 0.6281, 0.3143, 0.133], ["Al", 0.9401, 0.3476, 0.0573], ["Zr", 0.5017, 0.7546, 0.0212], ["O", 0.615, 0.6022, 0.9597], ["O", 0.5781, 0.1481, 0.1346], ["O", 0.0927, 0.3186, 0.1113], ["Zr", 0.6487, 0.6584, 0.7781], ["O", 0.8097, 0.7076, 0.8799], ["O", 0.2154, 0.5407, 0.8313], ["O", 0.8674, 0.7027, 0.2162], ["O", 0.0235, 0.0945, 0.2164], ["Al", 0.033, 0.9955, 0.6746], ["Al", 0.7049, 0.4577, 0.5763], ["O", 0.7042, 0.4652, 0.7466], ["Zr", 0.7826, 0.6241, 0.0571], ["O", 0.8118, 0.3412, 0.529], ["O", 0.9524, 0.9768, 0.826], ["O", 0.1637, 0.2442, 0.4847], ["Zr", 0.7627, 0.8559, 0.253], ["Al", 0.5914, 0.1312, 0.9688], ["O", 0.1634, 0.8834, 0.2346], ["Al", 0.0557, 0.3698, 0.4753], ["Al", 0.7423, 0.3443, 0.8468], ["Zr", 0.9865, 0.7875, 0.8531], ["Zr", 0.6005, 0.0993, 0.3355], ["O", 0.6357, 0.2955, 0.9602], ["Al", 0.3335, 0.3454, 0.1449], ["O", 0.0847, 0.8175, 0.0104], ["O", 0.3706, 0.3403, 0.7814], ["Zr", 0.0194, 0.6056, 0.2747], ["Al", 0.093, 0.2362, 0.2529], ["Al", 0.553, 0.9316, 0.7477], ["O", 0.0569, 0.3843, 0.6385], ["Al", 0.5532, 0.5454, 0.2623], ["O", 0.9798, 0.6241, 0.704], ["O", 0.1496, 0.8015, 0.7729], ["O", 0.9781, 0.3096, 0.3452], ["O", 0.3518, 0.7544, 0.3771], ["O", 0.9006, 0.9182, 0.1239], ["O", 0.6608, 0.2838, 0.3142], ["O", 0.5763, 0.9178, 0.3166], ["O", 0.5982, 0.6954, 0.3519], ["O", 0.4677, 0.591, 0.7229], ["O", 0.304, 0.0261, 0.3445], ["O", 0.4624, 0.2167, 0.3983], ["O", 0.9323, 0.8568, 0.6324], ["O", 0.383, 0.9036, 0.7063], ["O", 0.4875, 0.3874, 0.1751], ["O", 0.5852, 0.8014, 0.628], ["Zr", 0.0355, 0.4795, 0.8062], ["O", 0.6898, 0.4956, 0.1748], ["O", 0.1919, 0.0471, 0.0648], ["Zr", 0.1938, 0.6436, 0.0173], ["Zr", 0.2021, 0.8547, 0.4138], ["O", 0.7432, 0.0633, 0.9666], ["O", 0.5576, 0.3769, 0.5814], ["O", 0.2461, 0.6966, 0.5701], ["O", 0.5632, 0.8078, 0.8549], ["O", 0.7364, 0.6267, 0.5874], ["O", 0.9076, 0.5411, 0.4211], ["O", 0.7708, 0.0429, 0.2742], ["O", 0.4681, 0.655, 0.1746], ["O", 0.0196, 0.6053, 0.9519], ["O", 0.5221, 0.0568, 0.849], ["O", 0.7826, 0.2117, 0.7562], ["Al", 0.539, 0.3594, 0.417], ["Al", 0.2853, 0.3909, 0.9102], ["O", 0.4406, 0.488, 0.3735], ["O", 0.1346, 0.4925, 0.3974], ["O", 0.2889, 0.4782, 0.0491], ["O", 0.6772, 0.7819, 0.1067], ["Al", 0.6488, 0.7379, 0.4979], ["O", 0.6635, 0.4805, 0.4103], ["Al", 0.8098, 0.0578, 0.8211], ["Al", 0.4411, 0.438, 0.6753], ["Zr", 0.2174, 0.2716, 0.6721], ["Al", 0.4749, 0.7904, 0.2784], ["O", 0.1578, 0.0973, 0.7381], ["O", 0.1408, 0.3165, 0.86], ["O", 0.9724, 0.182, 0.9875], ["O", 0.1776, 0.6351, 0.1984], ["Al", 0.7981, 0.9577, 0.5723], ["O", 0.7187, 0.9696, 0.7175], ["O", 0.3065, 0.2546, 0.0106], ["Zr", 0.923, 0.6917, 0.5453], ["Al", 0.2894, 0.9815, 0.1833], ["O", 0.6999, 0.0893, 0.5066]]}, "structure_after_r2scan": {"lattice_angstrom": [[10.966, 0.057, -0.121], [0.057, 10.904, 0.025], [-0.121, 0.025, 10.729]], "sites_fractional": [["Al", 0.0673, 0.9399, 0.1174], ["O", 0.7824, 0.834, 0.4574], ["O", 0.2593, 0.2601, 0.2713], ["Al", 0.279, 0.0152, 0.6649], ["Zr", 0.8621, 0.1018, 0.1192], ["O", 0.4124, 0.8849, 0.144], ["O", 0.338, 0.1429, 0.5903], ["Zr", 0.288, 0.5671, 0.4348], ["O", 0.3066, 0.4367, 0.5718], ["O", 0.8795, 0.4113, 0.9145], ["O", 0.043, 0.7479, 0.4101], ["O", 0.9166, 0.0823, 0.5978], ["O", 0.8081, 0.2872, 0.1432], ["O", 0.3374, 0.7264, 0.9341], ["Zr", 0.309, 0.7251, 0.738], ["Al", 0.3079, 0.1748, 0.4192], ["Zr", 0.8089, 0.4017, 0.3164], ["O", 0.1582, 0.9533, 0.567], ["Al", 0.1437, 0.199, 0.9969], ["Al", 0.7988, 0.1967, 0.5906], ["O", 0.9203, 0.4874, 0.1563], ["Al", 0.6277, 0.3127, 0.1322], ["Al", 0.9383, 0.3471, 0.0583], ["Zr", 0.501, 0.7575, 0.0191], ["O", 0.6133, 0.6036, 0.9569], ["O", 0.5748, 0.1483, 0.1319], ["O", 0.0904, 0.3176, 0.1139], ["Zr", 0.6468, 0.6603, 0.775], ["O", 0.8107, 0.7038, 0.8792], ["O", 0.2153, 0.5394, 0.8324], ["O", 0.867, 0.704, 0.2127], ["O", 0.0264, 0.0951, 0.2215], ["Al", 0.0356, 0.9954, 0.6792], ["Al", 0.7003, 0.4596, 0.5748], ["O", 0.7016, 0.4673, 0.7458], ["Zr", 0.7801, 0.6219, 0.0561], ["O", 0.8087, 0.3437, 0.5295], ["O", 0.9557, 0.9766, 0.8311], ["O", 0.1646, 0.2421, 0.4817], ["Zr", 0.764, 0.8567, 0.2495], ["Al", 0.5922, 0.1319, 0.9655], ["O", 0.166, 0.8817, 0.2347], ["Al", 0.0575, 0.3679, 0.476], ["Al", 0.7421, 0.3455, 0.846], ["Zr", 0.9856, 0.785, 0.8518], ["Zr", 0.6007, 0.0985, 0.3337], ["O", 0.6361, 0.2961, 0.958], ["Al", 0.3366, 0.342, 0.1483], ["O", 0.0878, 0.8137, 0.0118], ["O", 0.3699, 0.3442, 0.7817], ["Zr", 0.0178, 0.6048, 0.2736], ["Al", 0.0955, 0.2365, 0.2586], ["Al", 0.5556, 0.9334, 0.7457], ["O", 0.0584, 0.3815, 0.6392], ["Al", 0.5546, 0.5466, 0.2636], ["O", 0.9783, 0.6232, 0.7037], ["O", 0.1469, 0.7989, 0.7721], ["O", 0.9759, 0.3085, 0.3468], ["O", 0.3545, 0.7561, 0.3779], ["O", 0.9043, 0.9194, 0.1226], ["O", 0.6623, 0.2806, 0.3141], ["O", 0.5781, 0.9169, 0.3175], ["O", 0.5996, 0.6953, 0.3504], ["O", 0.4651, 0.5936, 0.7185], ["O", 0.3054, 0.0241, 0.3478], ["O", 0.4639, 0.2143, 0.3999], ["O", 0.9333, 0.8562, 0.6365], ["O", 0.3821, 0.8989, 0.7047], ["O", 0.4894, 0.384, 0.179], ["O", 0.588, 0.8068, 0.6262], ["Zr", 0.0357, 0.4794, 0.808], ["O", 0.6879, 0.495, 0.1726], ["O", 0.1896, 0.0467, 0.0641], ["Zr", 0.1983, 0.6427, 0.0229], ["Zr", 0.2028, 0.8525, 0.4177], ["O", 0.7438, 0.0649, 0.969], ["O", 0.5544, 0.3799, 0.5795], ["O", 0.242, 0.6953, 0.5631], ["O", 0.5663, 0.8109, 0.8549], ["O", 0.7344, 0.6278, 0.5851], ["O", 0.9034, 0.5448, 0.4176], ["O", 0.7696, 0.042, 0.2717], ["O", 0.4678, 0.6557, 0.1723], ["O", 0.0259, 0.6027, 0.9553], ["O", 0.521, 0.0597, 0.8433], ["O", 0.7841, 0.213, 0.7574], ["Al", 0.5369, 0.358, 0.4121], ["Al", 0.285, 0.3915, 0.9121], ["O", 0.4377, 0.4895, 0.3708], ["O", 0.1281, 0.4902, 0.3974], ["O", 0.2896, 0.476, 0.0546], ["O", 0.6753, 0.784, 0.1047], ["Al", 0.6496, 0.7434, 0.4958], ["O", 0.659, 0.4795, 0.4058], ["Al", 0.814, 0.0595, 0.825], ["Al", 0.4377, 0.4405, 0.6718], ["Zr", 0.2197, 0.2711, 0.6733], ["Al", 0.4753, 0.7911, 0.2788], ["O", 0.1608, 0.0969, 0.7437], ["O", 0.1414, 0.3167, 0.8607], ["O", 0.9702, 0.1839, 0.9857], ["O", 0.1826, 0.6306, 0.21], ["Al", 0.8001, 0.9588, 0.5753], ["O", 0.7221, 0.9707, 0.7209], ["O", 0.3052, 0.2534, 0.0126], ["Zr", 0.921, 0.693, 0.5424], ["Al", 0.2886, 0.9808, 0.1848], ["O", 0.703, 0.0898, 0.506]]}, "run_times": ["r²SCAN and HSE06 on the channel's crystal in our DFT code (8 atoms): 8 s on 16 vCPUs (Intel Xeon).", "melt, quench and vibrations of the glass with PET-MAD, 6 runs (108 atoms): 985 to 3,198 s each on 4 vCPUs (AMD EPYC, Intel Xeon).", "r²SCAN relaxation of the glass in our DFT code, 6 runs (108 atoms): 69 to 282 s each on 16 vCPUs (AMD EPYC, Intel Xeon).", "levels of the glass in our DFT code, once with HSE06 and twice with dielectric-dependent PBE0, 6 runs (108 atoms): 236 to 320 s each on 16 vCPUs (AMD EPYC).", "melt and quench of the insulator on the channel with PET-MAD, 10 runs (288 atoms): 1,378 to 4,915 s each on 16 vCPUs (AMD EPYC, Intel Xeon).", "r²SCAN relaxation of the stack in our DFT code, 10 runs (384 atoms): 168 to 424 s each on 16 vCPUs (AMD EPYC, Intel Xeon)."]}